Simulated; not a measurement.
{"formula": "MgCdGe2As4", "space_group": "I-4", "property": "large polarons", "method": {"name": "r²SCAN+rVV10, by Fröhlich's model and Feynman's solution of it, from the band masses, the Born charges and the vibrations at Γ, with the response to a field in r²SCAN", "program": "dft", "known_error": "In our tests on six simple semiconductors and halides, the electrons' coupling lay within 20% of the value that follows from measurements in five (listed by Devreese, arXiv:cond-mat/0004497) and was half of it in CuCl (whose measured phonon we took from memory), and holes, edges of d or f bands and compounds of Pb, Bi or Po weren't tested."}, "notes": ["Spin–orbit coupling is left out. Where an edge is made of the levels of As, other than s levels, it can change that carrier's mass severalfold, and the other values change with the mass.", "Masses are in electron masses, at the polar phonons' energy from each band edge, and α is the Fröhlich coupling. The model leaves out short-range forces, which can trap a carrier whatever its α."], "caution": "Some of these results are doubtful; see the notes after them.", "structure": {"cell": {"a": 5.949, "c": 11.142}, "sites": [["Mg", "2a", 0, 0, 0], ["Cd", "2c", 0, 0.5, 0.25], ["Ge", "2b", 0, 0, 0.5], ["Ge", "2d", 0, 0.5, 0.75], ["As", "8g", 0.2232, 0.2532, 0.6232]], "relaxed_in": "r²SCAN+rVV10", "starting_structure": "a calculated one from the Open Quantum Materials Database"}, "values": {"electron_frohlich_coupling": 0.073, "electron_polaron_binding_meV": 2.3, "electron_polaron_mass_m_e": 0.071, "hole_frohlich_coupling": 0.14, "hole_polaron_binding_meV": 4.3, "hole_polaron_mass_m_e": 0.25, "mean_longitudinal_polar_phonon_meV": 31}, "ground_state": {"method": "r²SCAN+rVV10", "program": "dft", "energy_above_hull_meV_per_atom": 6, "magnetic_order": "none"}, "notes_on_the_results": {"notes": ["ε∞ is 11.67 and ε₀ is 13.8, and 1/ε∞ − 1/ε₀, as a mean over directions, is 0.0131. The longitudinal polar modes that screen most lie between 22 and 39 meV.", "Electrons, at Γ: the conductivity mass is 0.070, and α uses ⟨√m⟩² = 0.068. Summed over the polar modes, α is 0.07, and with a mean phonon of 31 meV the length √(ħ/2mω) is 42.6 Å. The polaron is bound by 2.3 meV, and its mass is 0.071.", "Holes, at Γ: the conductivity mass is 0.24, and α uses ⟨√m⟩² = 0.24. Summed over the polar modes, α is 0.14, and with a mean phonon of 31 meV the length √(ħ/2mω) is 22.6 Å. The polaron is bound by 4.3 meV, and its mass is 0.25. With the band's anisotropy, the coupling adds to the polaron's mass, to first order, as α = 0.18 would in a round band. By direction and band, the masses run from about 0.061 to 0.43 or more, so one mass stands for them only roughly.", "Each band within 0.12 eV of an edge is calculated out to 0.4 Å⁻¹ from it, and interpolated smoothly between the calculated directions. The conductivity mass is from the carriers' mean squared speed in those bands, by Boltzmann's weights. Their kT is set to two fifths of the phonons' energy, so that a parabolic band's current would be carried at that energy.", "For the coupling and the range of masses, a band is taken as a parabola in each direction, which understates α and the polaron's mass where it flattens further out. Where it doesn't reach the phonons' energy, the parabola is fitted where it comes nearest to that, and is rough. In the coupling, a split-off band counts by its Boltzmann factor at 300 K, or is left out if it's over 0.04 eV away and flat in some direction. A polaron's mass is the conductivity mass times the factor that Feynman's whole solution gives for the ellipsoid that best fits its band.", "With so narrow a calculated gap, ε∞ and a light band's mass can be far off, and the polarons' values with them.", "The remaining notes are on the crystal's structure and ground state.", "At its size, the gap in r²SCAN+rVV10 is typically 20 to 40% too narrow, by our tests, and can be under half the real one."]}, "run_times": {"this_property": ["r²SCAN+rVV10 finite-difference Γ-point phonons with their ground state (8 atoms, 200 k-points): 8.7 min on 4 vCPUs (Intel Xeon 6975P-C).", "r²SCAN DFPT permittivity and Born charges with their ground state (8 atoms, 200 k-points, further k-points of its own for the field's response): 5.0 min on 4 vCPUs (Intel Xeon 6975P-C).", "r²SCAN+rVV10 single point with band energies, 2 runs (8 atoms, 128 k-points): 22 s (bands at 49 k-points) and 81 s (bands at 169 k-points) on 4 vCPUs.", "Together these used 61 vCPU-minutes."]}}